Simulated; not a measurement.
{"formula": "AgCu2GaS4", "space_group": "I-42m", "property": "band gap", "method": {"name": "HSE06, without phonons or spin–orbit coupling", "program": "dft", "known_error": "In our tests HSE06 closed several narrow gaps, of up to 0.3 eV, and an optical one of 0.75 eV. A zero can also be false where the real crystal has a lower symmetry."}, "notes": ["The calculation keeps the crystal's symmetry, so it could miss a gap that needs orbitals or charges to order, or atoms to pair."], "values": {"band_gap_eV": 0.0}, "structure": {"cell": {"a": 5.455, "c": 10.344}, "sites": [["Ag", "2a", 0, 0, 0], ["Cu", "4d", 0, 0.5, 0.25], ["Ga", "2b", 0, 0, 0.5], ["S", "8i", 0.2346, 0.2346, 0.3655]], "relaxed_in": "r²SCAN", "starting_structure": "a calculated one from the Alexandria database"}, "ground_state": {"method": "r²SCAN", "program": "dft", "energy_above_hull_meV_per_atom": 42, "band_gap_eV": 0.0, "magnetic_order": "none"}, "run_times": {"this_property": ["HSE06 single point with band energies (8 atoms, 5×5×5 k-mesh, bands at 8 k-points): 18 s on 16 vCPUs (AMD EPYC).", "HSE06 single point (8 atoms, 5×5×5 k-mesh): 12 s on 16 vCPUs (AMD EPYC).", "Together these used 8.0 vCPU-minutes."]}}